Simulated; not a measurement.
{"formula": "PdTe2", "space_group": "Pa-3", "property": "plasma frequency and Fermi velocity", "method": {"name": "r²SCAN", "program": "The DFT code and BoltzTraP2 26.3.1", "known_error": "In our tests on 28 metals, its plasma frequencies missed the measured ones by 13% in the median and were mostly too high, most of all in the magnets Fe and FeSn, at 1.7 and 2.6 times the measured."}, "notes": ["BoltzTraP2 interpolated the bands from 6665 irreducible k-points. The sums over the Fermi surface are at 300 K, without spin–orbit coupling. The plasma frequency is Drude's, unscreened. All electrons are taken to have one mean free path λ, which isn't calculated. Correlations that make electrons heavier are left out."], "values": {"plasma_frequency_eV": 3.14, "rms_fermi_velocity_1e5_m_per_s": 4.39, "resistivity_times_mean_free_path_1e-16_ohm_m2": 24.4}, "measured": ["Measured on Te2Pd (P-3m1): plasma energy 4.5 eV (roughly, in the basal plane, at a low temperature, from the optical conductivity's spectral weight, on a single crystal).", "Measured on PdTe2 (P-3m1): plasma energy 4.5 eV (in the basal plane, 10 K, infrared reflectivity)."], "structure": {"cell": {"a": 6.667}, "sites": [["Pd", "4a", 0, 0, 0], ["Te", "8c", 0.373, 0.373, 0.373]], "relaxed_in": "r²SCAN", "starting_structure": "a calculated one from the Alexandria database"}, "ground_state": {"method": "r²SCAN", "program": "dft", "energy_above_hull_meV_per_atom": 43, "magnetic_order": "none"}, "notes_on_the_results": {"notes": ["On their own k-mesh, these sums have 0.48 states per eV and atom at the Fermi level.", "The remaining notes are on the crystal's structure and ground state.", "The crystal lies 43 meV per atom above another structure of this formula, a measured one (COD 2004955) in space group P-3m1."]}, "run_times": {"this_property": ["r²SCAN single point with band energies (12 atoms, 250 k-points, bands at 22 k-points): 32 s on 4 vCPUs (Intel Xeon).", "r²SCAN single point with band energies, 19 runs (12 atoms, 250 k-points): from 10 s (bands at 121 k-points) to 62 s (bands at 1,111 k-points) on 16 vCPUs, summing to 11 min.", "BoltzTraP2, band interpolation and Boltzmann transport, 6 runs (12 atoms, 8 bands): from 3 s (121 irreducible k-points) to 44 s (2,270 irreducible k-points) on 4 vCPUs, summing to 66 s.", "BoltzTraP2, band interpolation and Boltzmann transport (12 atoms, 8 bands, 6,665 irreducible k-points): 4.4 min on 32 vCPUs (AMD EPYC).", "Together these used 5.5 vCPU-hours."]}}